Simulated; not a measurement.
{"formula": "AlNbO4", "space_group": "C2/m", "property": "point defect", "of": {"defect": "F on O's site", "site": ["O", "4i", 0.1409, 0, 0.0265]}, "method": {"name": "r²SCAN supercell at one k-point, searched from several starting structures in PBEsol, relaxed in VASP, given its energies by single points in our DFT code, corrected for its size, and set against HSE06's band edges", "program": "VASP 6.6.1 for the supercells' structures, with our DFT code for their energies, our DFT code for the band edges and the permittivity, and pydefect 0.10.1 for the correction", "known_error": "Twenty donors' levels were 0.15 eV from measured ones on average, but the seven deeper than 0.1 eV were 0.4 off and the worst 1.4; formation energies were 0.5 eV off for Schottky and Frenkel pairs, nearly all in halides, and a like calculation of neutral oxygen vacancies was 0.8 eV off. All those tests but the oxygen vacancies' had VASP's energies for the supercells, and not our DFT code's. The cells weren't relaxed again in our DFT code, which would usually change the energies only slightly. A capture's relaxation and emission peak are more sensitive to that."}, "notes": ["The remaining notes are on the crystal's structure and ground state.", "In a wide-gap oxide of Ti, V, Nb, Ta, Mo or W, the gap in r²SCAN is typically 0 to 15% below the measured edge of absorption, by our tests."], "caution": "Some of these results are doubtful; see the notes after them.", "structure": {"cell": {"a": 12.135, "b": 3.766, "c": 6.482, "beta": 107.77}, "sites": [["Al", "4i", 0.2021, 0, 0.3235], ["Nb", "4i", 0.1047, 0, 0.7369], ["O", "4i", 0.0572, 0, 0.3624], ["O", "4i", 0.1409, 0, 0.0265], ["O", "4i", 0.2631, 0, 0.6418], ["O", "4i", 0.3575, 0, 0.2964]], "relaxed_in": "r²SCAN", "starting_structure": "a calculated one from the Materials Project"}, "values": {"host_band_gap_eV": 5.12, "stable_charges": [1, 0], "transition_levels": [{"charges": "+1/0", "above_valence_band_eV": 4.17, "below_conduction_band_eV": 0.95}], "formation_energy_with_fermi_level_at_valence_band_top_eV": {"+1": -3.41, "0": 0.76, "-1": 6.47}, "formation_energy_with_fermi_level_in_mid_gap_eV": -0.85, "growth_for_these_energies": {"favours_the_defect": "most", "chemical_potentials_from_elements_at_0_K_eV": {"F": -4.3, "O": -3.79}, "in_equilibrium_with": ["solid Al₂O₃ from the Materials Project", "solid AlF₃ from the Materials Project", "solid NbO₂ from the Materials Project"]}, "unpaired_electrons": {"+1": 0, "0": 1}, "capture_of_a_carrier": {"charge_before": 0, "captures": "hole", "zero_phonon_line_eV": 4.17, "relaxation_energy_eV": 0.64, "mean_phonon_energy_meV": 98, "huang_rhys_factor": null, "classical_barrier_to_nonradiative_capture_eV": null, "emission_peak_if_radiative_eV": 3.53, "emission_width_at_300_K_eV": 0.61}}, "ground_state": {"method": "r²SCAN", "program": "our DFT code", "energy_above_hull_meV_per_atom": 0, "magnetic_order": "none"}, "notes_on_the_results": {"notes": ["Charges from +1 to −1 were calculated, in a supercell of 96 atoms whose images lie 9.9 Å apart. There, at one mean-value k-point, away from Γ, VASP relaxed ten defect structures with PBEsol, and then, with r²SCAN, the best at each charge that the defect held. A relaxation stops, often at its first step in the second functional, once it is predicted to gain under 4 meV more in the first or 8 meV in the second, and that gain is counted. One that runs out of steps may have up to 50 meV left. The size correction (after Kumagai and Oba) uses a static permittivity of 9.6 to 15.5 by axis. Of three sites it is on the one that is lowest at a charge of +1, by 0.08 and 0.59 eV in PBEsol. Its other charges were started only there, and on another site its levels may differ. Of the four sites that O has, only three were calculated.", "Aligned by the mean electrostatic potential, HSE06's valence-band top lies 0.76 eV below r²SCAN's, and its conduction-band bottom 0.36 eV above r²SCAN's, whose gap is 4.00 eV with the supercell's settings. Unless it is said below, a deep level stays put while those edges move, so its depth changes by that edge's shift.", "The formation energies and levels are from single points in our DFT code with r²SCAN, at the same k-point, on the structures that VASP relaxed: the perfect cell's and the defect's at charges of +1, 0 and −1. The elements' energies are our DFT code's too, as the chemical potentials are. The structures, the spins, the orbitals that decide which states count and the relaxation that follows a capture are VASP's. So are r²SCAN's own gap and band edges above, and the energy by which the perfect crystal traps a carrier, which therefore compares only roughly with the energies here.", "At a charge of +1, it has 1 Al at 1.87 Å and 1 Nb at 2.02 Å, where O had 1 Nb at 1.79 Å and 1 Al at 1.84 Å. At a charge of 0, with one unpaired electron and 63% of the atoms' spin on one Nb, it has 1 Al at 1.82 Å and 1 Nb at 2.07 Å, where O had 1 Nb at 1.79 Å and 1 Al at 1.84 Å.", "At a charge of 0 the defect can capture a hole from the valence-band top, which frees 4.17 eV. The atoms then move, by 0.8 amu^½ Å in mass-weighted distance, and give 0.64 eV to phonons, so the emission peaks at 3.53 eV. Of that relaxation, 0.28 eV is the correction for the cell's size, mostly for the ions' polarisation beyond it. The motion and its forces are only those within the cell. By the forces that set off that motion, the phonons' mean energy is 98 meV. That makes the band 0.59 eV wide at half its height in the cold, and 0.61 eV at 300 K. The classical barrier to capture and the Huang–Rhys factor are too sensitive to the small forces that were left on the initial structure to be given. Any error in HSE06's gap passes into these energies. Stiff modes rule the phonons' mean energy, so a Huang–Rhys factor made from it would be a lower bound. The hole is taken from its band's edge, though by this method it first traps itself in this crystal, by 0.56 eV, which would lower the zero-phonon line by as much. In our tests in GaN, this method's emission peaks were 0.15 to 0.9 eV too low.", "F₂ and O₂ are taken as no richer than at 1000 K and 1 bar, and all else is at 0 K. With the Fermi level less than 3.41 eV above the valence-band top its energy is below zero, so it would form until it had pushed the Fermi level back.", "At a charge of −1, where it isn't stable, the last carriers may be the band's own, which only so small a cell holds near the defect. Only the nearest neighbours are listed, so longer bonds may be left out. In such a compound of Nb, HSE06's gap may be too wide as well as too narrow, and the levels' depths err with it. The edges' error also passes into the formation energies of charged states, and of those with a shallow or localised carrier."]}, "run_times": {"this_property": ["Our DFT code, r²SCAN single point, 5 runs: from 6 s (12 atoms, 72 k-points) to 83 s (96 atoms, 1 k-point, spin-polarised) on 4 vCPUs, summing to 3.1 min.", "Our DFT code, HSE06 single point with band energies (12 atoms, 36 k-points, bands at 6 k-points): 28 s on 16 vCPUs (AMD EPYC).", "Our DFT code, r²SCAN single point with band energies (12 atoms, 128 k-points, bands at 4 k-points): 8 s on 4 vCPUs (AMD EPYC).", "Our DFT code, r²SCAN DFPT Γ-point phonons, permittivity and Born charges with their ground state (12 atoms, 72 k-points, further k-points of its own for the field's response): 14 s on 16 vCPUs (AMD EPYC).", "pydefect, finite-size charge corrections, 12 runs: 2 to 3 s each on 4 vCPUs (Intel Xeon), summing to 27 s.", "Its runs, timed or not, include those on the perfect crystal, and any on an element, but not those behind its hull of competing phases."]}}